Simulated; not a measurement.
{"formula": "KErMgCl6", "space_group": "P-31c", "property": "effective masses", "method": {"name": "r²SCAN+rVV10 without spin–orbit coupling or phonons, as the bare bands' conductivity masses, averaged over each edge's carriers at 300 K", "program": "Our DFT code and BoltzTraP2 26.3.1"}, "notes": ["A carrier's mass is the harmonic mean over directions.", "The distance to the next band is the least at one k-point, among the states within 0.1 eV of the edge.", "Real 4f levels, which are left out, can lie within the gap, and then take the place of a band edge.", "The remaining notes are on the crystal's structure and ground state.", "Er is calculated as trivalent, with its 4f electrons held in the core, so their moment and levels are left out. Its PAW file is pslibrary's, regenerated with an added f projector that was set by agreement with VASP.", "The gap in r²SCAN+rVV10 is usually too narrow, but the 4f levels that are left out, above all Pr's and Tb's, can really lie inside a wide gap, and make the real one narrower still."], "caution": "Some of these results are doubtful; see the notes after them.", "structure": {"cell": {"a": 6.645, "c": 13.231}, "sites": [["K", "2b", 0, 0, 0], ["Er", "2c", "1/3", "2/3", 0.25], ["Mg", "2d", "2/3", "1/3", 0.25], ["Cl", "12i", 0.0115, 0.3766, 0.6399]], "relaxed_in": "r²SCAN+rVV10", "starting_structure": "a calculated one from the Alexandria database"}, "values": {"electron_mass_mₑ": 2.7, "electron_masses_by_direction_mₑ": {"in the ab plane": 1.9, "along c": 20}, "electron_density_of_states_mass_mₑ": 6.4, "effective_density_of_conduction_states_at_300_K_per_cm3": 4.1e+20, "conduction_bottom_at": "Γ", "distance_to_the_next_conduction_band_eV": 0.0, "hole_mass_mₑ": 7.0, "hole_masses_by_direction_mₑ": {"in the ab plane": 11, "along c": 4.0}, "hole_density_of_states_mass_mₑ": 13, "effective_density_of_valence_states_at_300_K_per_cm3": 1.1e+21, "valence_top_at": "M", "distance_to_the_next_valence_band_eV": 0.0}, "ground_state": {"method": "r²SCAN+rVV10", "program": "our DFT code", "energy_above_hull_meV_per_atom": 14, "magnetic_order_without_4f_moments": "none"}, "notes_on_the_results": {"on_the_method": {"known_error": "We have no test on bands as narrow as its holes', whose masses depend strongly on the functional, and whose real carriers often hop as small polarons."}}, "run_times": {"this_property": ["Our DFT code, r²SCAN+rVV10 single point with band energies, 5 runs (18 atoms, 32 k-points): from 7 s (bands at 24 k-points) to 56 s (bands at 320 k-points) on 16 vCPUs (Intel Xeon), summing to 2.4 min.", "Our DFT code, r²SCAN+rVV10 single point with band energies (18 atoms, 32 k-points, bands at 1 k-point): 15 s on 4 vCPUs (Intel Xeon).", "BoltzTraP2, band interpolation and Boltzmann transport (18 atoms, 19 bands, 196 irreducible k-points): 8 s on 4 vCPUs (AMD EPYC).", "Together these used 39 vCPU-minutes."]}}